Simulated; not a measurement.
{"formula": "Sr2RhRuO6", "space_group": "R-3", "property": "surface energy and band edges", "of": {"face": "(1 0 -1 4)", "termination": "half a plane of O, with half a plane of O at 0.34 Å and Sr2RhRuO2 at 1.52 Å beneath it as cut"}, "method": {"name": "r²SCAN on a slab, with HSE06 for the band edges that are marked so", "program": "dft", "known_error": "Magnets with a gap are untested, and on ten faces of other crystals ionisation energies were on average 0.8 eV too low in r²SCAN and 0.4 eV off in HSE06, and up to 1.7 and 1.1 too low."}, "notes": ["The slab was started in the crystal's magnetic order, and no other was tried at the face.", "The band edges given are the crystal's own.", "The surface stress is rough: in our test on one face of a metal, it went from 0.8 to 1.9 N/m with the mesh and the thickness.", "The moments are sizes, for each element's outermost atoms, however deep those lie. Each is within a sphere whose radius is about 0.4 of its atom's shortest bond, so a change in that bond at the face changes the value by that alone.", "The cut isn't flat, but goes round some atoms.", "The cut breaks 22.6 Sr–O (2.47 to 2.78 Å) and 9.1 Rh–O (2.03 Å) bonds per nm², for the two new faces together.", "The slab's atoms weren't shaken in DFT, so any distortion that orders the orbitals at the face may have been missed. In our tests with a U on six faces whose ions have a choice of orbitals, shaking lowered two surface energies, by 12 and 23%.", "The slab is bare and stoichiometric. A learned potential (PET-OMat) chose its cut and starting positions, from which r²SCAN relaxed it, with its middle held. A reconstruction may have been missed.", "The remaining notes are on the crystal's structure and ground state.", "r²SCAN can choose the wrong magnetic order, or give one to a crystal that really has none."], "caution": "Some of these results are doubtful; see the notes after them.", "values": {"surface_energy_J_per_m2": 1.47, "ionisation_energy_eV": 5.24, "electron_affinity_eV": 5.07, "ionisation_energy_hse06_eV": 6.22, "electron_affinity_hse06_eV": 4.89, "work_function_eV": 5.11, "gap_at_face_eV": 0.0, "tensile_surface_stress_averaged_over_directions_N_per_m": -1.4, "outer_atoms_move_out_from_slab_middle_A": {"O": -0.22}, "moment_within_spheres_of_topmost_atoms_μB": {"Ru": 1.12}, "their_moment_within_spheres_in_the_crystal_μB": {"Ru": 1.45}}, "structure": {"cell": {"a": 5.618, "c": 13.327}, "sites": [["Sr", "6c", 0, 0, 0.2494], ["Rh", "3a", 0, 0, 0], ["Ru", "3b", 0, 0, 0.5], ["O", "18f", 0.0074, 0.4427, 0.2492]], "relaxed_in": "r²SCAN", "starting_structure": "a calculated one from the Alexandria database", "slab": {"atoms": 60, "thickness_A": 16.5, "surface_cell": {"a": 5.62, "b": 7.86, "gamma": 90.0}}}, "ground_state": {"method": "r²SCAN", "program": "dft", "energy_above_hull_meV_per_atom": 0, "magnetic_order": "ferromagnetic"}, "notes_on_the_results": {"notes": ["The slab has next to no gap. That may be because its faces have states of their own, but also because its d or f electrons have filled other orbitals than in the crystal, so all its values are doubtful.", "HSE06 was run on a mesh that is coarse for a slab with no gap, so its band edges are less sure.", "The surface stress isn't converged with thickness: a thinner slab gives -1.7 N/m.", "Another cut of this face gives 1.36 J/m².", "The remaining notes are on the crystal's structure and ground state.", "Without a U, the gap in r²SCAN of a compound with moments on an open d shell can be several times too narrow.", "The ground state leaves out spin–orbit coupling, which is strong on Ru, and can change or remove the moments, and with them the order and any gap."]}, "run_times": {"this_property": ["The learned potential PET-OMat, first guess at the structure, which DFT may not use (10 atoms): 10 s on 4 vCPUs (AMD EPYC).", "The learned potential PET-OMat, screening and relaxations of candidate slabs, 4 runs (at most 96 atoms): from 1.7 min (1 face) to 6.7 min (13 faces) on 16 vCPUs (AMD EPYC), summing to 14 min.", "r²SCAN relaxation in a fixed cell, 11 runs (spin-polarised, cell with vacuum): from 27 s (30 atoms, 16 k-points, 6 steps) to 3.7 min (100 atoms, 12 k-points, 8 steps) on 16 vCPUs (AMD EPYC), summing to 19 min.", "r²SCAN single point, 20 runs (spin-polarised): from 17 s (30 atoms, 16 k-points, cell with vacuum) to 5.3 min (60 atoms, 70 k-points, cell with vacuum) on 16 vCPUs (AMD EPYC), summing to 27 min.", "r²SCAN single point (10 atoms, 200 k-points, spin-polarised): 29 s on 4 vCPUs (AMD EPYC).", "r²SCAN single point with band energies, 3 runs (spin-polarised, cell with vacuum): from 2.9 min (60 atoms, 20 k-points, bands at 29 k-points) to 5.4 min (60 atoms, 70 k-points, bands at 29 k-points) on 16 vCPUs (AMD EPYC), summing to 14 min.", "r²SCAN single point with band energies, 2 runs (10 atoms, bands at 1 k-point, spin-polarised): 8 s (4×4×4 k-mesh) and 13 s (162 k-points) on 4 vCPUs (AMD EPYC).", "HSE06 single point with band energies (10 atoms, 4×4×4 k-mesh, bands at 3 k-points, spin-polarised): 41 s on 16 vCPUs (AMD EPYC).", "HSE06 single point, 3 runs (spin-polarised, cell with vacuum): from 4.5 min (40 atoms, 9 k-points) to 8.3 min (30 atoms, 16 k-points) on 16 vCPUs (AMD EPYC), summing to 18 min.", "HSE06 single point (60 atoms, 6 k-points, spin-polarised, cell with vacuum): 2.2 h on 16 vCPUs (AMD EPYC).", "Together these used 59 vCPU-hours.", "These runs were for 5 cuts of its faces together."]}}